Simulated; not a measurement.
{"property": "binding of a point defect to a dislocation", "host": "ZnO", "host_structure": "wurtzite", "dislocation": "threading mixed (a+c) dislocation", "burgers_vector": "1/3⟨11-23⟩, 6.13 Å long", "line": "[0001]", "glide_plane": "{1-100}", "form": "a bonding from a further search", "defect": "O vacancy", "series": ["Substitutes for O, and its vacancy, at the threading mixed (a+c) dislocation in ZnO, by defect", "O vacancy at the dislocations of ZnO, by dislocation"], "definition": "The defect's energy in the perfect crystal less that at its best place found at the core, each over the same cell without it, so that a positive value means attraction. The defect is defined by the atoms added and removed, and may take any shape. The main value has the Fermi level at the middle of each method's own gap, and on each side the charge that HSE06 makes stable there, among those found. The cores' own bands keep their filling.", "cell": "A periodic cell of 672 atoms, 10.4 Å long along the line, has two straight dislocations of opposite sign. Each lies 17 Å from the nearest other, and the cell was strained to cancel its mean stress, except along the line. One dislocation takes the defect.", "method": "Plane-wave PAW DFT in our DFT code, at 0 K, with no vibrations or spin–orbit coupling. Every run has a cutoff of 330 eV (the middle of its fade, and below the program's default for many elements) and Gaussian smearing of 0.01 eV. r²SCAN relaxed the structures, at its own lattice. The values in HSE06 and a dielectric-dependent r²SCAN hybrid (23.0% exact exchange, which is 1/ε∞ in r²SCAN) are single points on those. Each supercell's energy follows our DFT code's search for lower electronic states, magnetic ones included. The reference is a perfect supercell of 672 atoms with the same length along the line. Forces are under 0.02 eV/Å, at the k-point (¼, ¼, ¼). Charged cells have Kumagai and Oba's correction, with r²SCAN's static permittivity (a mean of 9.1), and the two cells are aligned by the potential at the atoms farthest from the cores. A charge counts only where our own test finds its carriers bound to the defect, and not spread through the cell or along a core. A carrier that only a hybrid's own relaxation would trap is missed.", "search": "At the core the learned potential PET-MAD made 64 relaxations, from unlike sites and from random leaps. At each charge of the main search another learned potential relaxed 44 starts. In 56 more in all, a neighbour had filled the vacancy. DFT relaxed 21 structures: the lowest of those and some sites picked for their strain or bonding, and at other charges its own lowest and some with a bond opened. The perfect crystal was searched likewise, with 7 in DFT.", "known_errors": "This kind of calculation missed its small check against measurements. In Si, r²SCAN binds neutral O 44% and neutral B 90% more strongly than measured, and neutral Au 53% more weakly, though measurements average over sites. A weaker check of sites, mostly against images of nitride alloys, passed with 9 of 10: in eight cases in GaN, AlN and diamond (four from one experiment) r²SCAN puts the solute on the observed side of the core, as its size alone would, and in GaN it picks the dislocation that gathers more Al, but not the one that gathers more Mg. Binding energies in other hosts, and the charge levels, are unchecked. In 15 repeats, a cell with 1.8 times the atoms changed r²SCAN's binding by 0.025 eV (3%) on average, and by up to 0.08 eV (20%) for a charged dopant in GaAs. In 5, a longer line changed it by 0.016 eV (1%) on average. In 29 random cases, two searches from different seeds, one twice as wide and neither with exchanges of atoms, gave main values within 0.05 eV in 25. For a vacancy and an interstitial in SiC they differed by 0.6 and 0.7 eV (19 and 66%). In 6 cases the energy at some charge differed by over 0.1 eV, so the other charges and the levels are less sure. On 67 bindings in 14 semiconductors, r²SCAN in VASP differed by 0.024 eV (2%) on average, and at most by 0.18 eV (43%), for Cu in InP. That leaves out five in which VASP ended in another spin state, and those in which it gave no value. In 58 tests of r²SCAN, PBEsol and RPBE on small cells, these settings gave forces within 0.5% of those at 600 eV with the default cores.", "charge": {"at_the_core": 2, "in_the_perfect_crystal": 2}, "binding_energy_eV": {"r²SCAN": 1.92, "HSE06": 2.02, "dielectric-dependent r²SCAN hybrid": 1.96}, "by_charge": {"+2": {"r²SCAN at the core": "2 Zn + 2 O at 2.00–2.48 Å from the defect's middle, 0.0 μB", "r²SCAN in the perfect crystal": "4 Zn at 2.40–2.48 Å from the defect's middle, 0.0 μB", "binding_eV": {"r²SCAN": 1.92, "HSE06": 2.02}}, "+1": {"r²SCAN at the core": "3 Zn at 1.74–2.15 Å from the defect's middle, 1.0 μB, and metastable, as freeing carriers to a band gains 0.16 eV", "r²SCAN in the perfect crystal": "4 Zn at 2.03–2.06 Å from the defect's middle, 1.0 μB"}, "0": {"r²SCAN at the core": "3 Zn + 1 O at 1.42–2.19 Å from the defect's middle, 0.0 μB", "r²SCAN in the perfect crystal": "4 Zn at 1.73 Å from the defect's middle, 0.0 μB", "binding_eV": {"r²SCAN": 0.87, "HSE06": 0.9}}, "−2": {"r²SCAN at the core": "leaves electrons in a band", "r²SCAN in the perfect crystal": "leaves electrons in a band"}}, "charge_levels": {"about": "Transitions between the charges that count, in eV above the perfect crystal's valence edge, so with no shallow, hydrogen-like ones. HSE06 has only the charges that r²SCAN makes stable in or near its gap, at the core or in the crystal. The core's are given only within the window in which the clean core stays neutral, as judged by the clean array's bands and by opening or forming a bond to trap two carriers, with like trials of one. Here it's narrowed by a deeper trap, which separate runs found by relaxing a guest's charged form without the guest.", "r²SCAN": {"crystal's_gap": 1.26, "in_the_perfect_crystal": {"+2/0": 0.7}, "window": [0.11, 1.19], "at_the_core": "none found", "binding_eV_with_the_Fermi_level_at_the_window's_ends": [1.92, 0.94]}, "HSE06": {"crystal's_gap": 2.54, "in_the_perfect_crystal": {"+2/0": 1.62}, "window": [0.33, 2.45], "at_the_core": {"+2/0": 2.18}, "binding_eV_with_the_Fermi_level_at_the_window's_ends": [2.02, 0.9]}}, "by_place": {"about": "r²SCAN's binding at each unlike place that it relaxed, with the charge 0 there and in the perfect crystal. It leaves out 2 where the defect didn't hold that charge or the other dislocation changed, which may be lower.", "columns": ["x from the core's middle (Å)", "y", "the clean site's volume (% over the crystal's)", "nearest atoms", "binding (eV)"], "rows": [[-1.7, -2.3, -1.2, "3 Zn + 1 O at 1.42–2.19 Å from the defect's middle"], [0.2, 3.1, -0.3, "3 Zn at 1.56–1.81 Å from the defect's middle", 0.77], [0.2, 3.1, -0.3, "3 Zn at 1.54–1.82 Å from the defect's middle", 0.76], [1.3, -1.2, 1.6, "4 Zn at 1.48–2.07 Å from the defect's middle", 0.43], [0.6, -5.0, 7.8, "3 Zn at 1.83–1.92 Å from the defect's middle", 0.06], [8.5, -9.9, 0.1, "4 Zn at 1.72–1.75 Å from the defect's middle", -0.02, "between the dislocations"]]}, "structures_in_r²SCAN": {"about": "Of the main states. Atoms are given in Å from the middle of the defect, with z along the line, and at the core y normal to {1-100}. The crystal's nearest neighbours are 1.97 Å apart.", "clean_core": {"period_ang": 5.21, "in_5.21_ang_of_line": {"rings_of_3_4_5_or_7_atoms": {"4": 2}, "atoms_without_their_four_usual_neighbours": {"Zn bonded to 3 O": 1, "Zn bonded to 5 O": 1}}, "shortest_and_longest_bonds_ang": {"Zn–O": [1.88, 2.33]}, "least_and_greatest_bond_angle_deg": [82, 165]}, "at_the_core": {"ang_from_the_core's_middle": 3.1, "side": "the extra half-plane's (compressed)", "clean_site's_Voronoi_volume_percent_over_the_crystal's": -0.3, "clean_site's_neighbours": {"Zn": 4}, "electron's_potential_energy_at_the_clean_site_over_the_far_atoms'_eV": 0.3, "nearest_atoms": "2 Zn + 2 O at 2.00–2.48 Å from the defect's middle", "ang_off_its_site": 0.0, "host_atoms_that_moved_over_0.3_bonds": 2, "moment_added_to_the_cell_muB": 0.0, "charge_correction_eV": 0.19, "atoms": ["Zn 0.42 0.08 -1.96", "Zn 1.95 1.16 0.39", "O 0.90 -1.67 -1.32", "O -1.22 1.00 -1.92", "Zn -1.49 1.36 1.48", "Zn -0.82 -2.41 -0.55", "O 1.36 0.99 2.20", "O -0.78 -2.31 1.41", "Zn -2.79 0.20 -0.96", "O -2.86 0.11 1.01", "O 3.15 0.22 -0.73", "O -2.48 -1.70 -1.26", "Zn 2.75 -1.69 -0.51", "O -1.47 2.89 0.43", "Zn 1.13 -2.40 1.95", "O 1.63 2.94 -0.17", "O 1.66 1.22 -2.85", "O 2.79 -1.61 1.46"]}, "in_the_perfect_crystal": {"nearest_atoms": "4 Zn at 2.40–2.48 Å from the defect's middle", "ang_off_its_site": 0.0, "host_atoms_that_moved_over_0.3_bonds": 0, "moment_added_to_the_cell_muB": 0.0, "charge_correction_eV": 0.22, "atoms": ["Zn 0.00 0.00 -2.40", "Zn 2.01 1.16 0.85", "Zn -2.01 1.16 0.85", "Zn 0.00 -2.32 0.85", "O 1.64 0.94 -2.54", "O -1.64 0.94 -2.54", "O 0.00 -1.89 -2.54", "O 1.61 2.82 0.05", "O -1.61 2.82 0.05", "O 3.25 -0.01 0.05", "O -3.25 -0.01 0.05", "O 1.64 -2.81 0.05", "O -1.64 -2.81 0.05", "O 1.62 0.93 2.70", "O -1.62 0.93 2.70", "O 0.00 -1.87 2.70", "Zn 0.00 0.00 3.33"]}}, "run_times": ["r²SCAN relaxation of the host alone in the dipole's cell, with a search for lower electronic states, in our DFT code (672 atoms): 1,126 s on 32 vCPUs (AMD EPYC).", "a search of a defect's sites and shapes, with the learned potential PET-MAD, 2 runs (672 atoms): 256 to 709 s each on 16 vCPUs (AMD EPYC, Intel Xeon).", "r²SCAN relaxation of the defect in the dipole's cell, with a search for lower electronic states, in our DFT code, 21 runs (671 atoms): 38 to 129 s each on one H100.", "relaxations with a learned potential, and not DFT, 12 runs (671 atoms): 5 to 16 s each on one shared H100.", "HSE06 single point of the defect in the dipole's cell, with a search for lower electronic states, in our DFT code, 2 runs (671 atoms): 84 to 87 s each on one H100.", "HSE06 single point of the host alone in the dipole's cell, with a search for lower electronic states, in our DFT code (672 atoms): 87 s on one H100.", "r²SCAN relaxation of carriers that the clean core traps, in the dipole's cell, with a search for lower electronic states, in our DFT code, 6 runs (672 atoms): 1,038 to 6,710 s each on 32 vCPUs (AMD EPYC, Intel Xeon).", "dielectric-dependent r²SCAN hybrid single point of the defect in the dipole's cell, with a search for lower electronic states, in our DFT code (671 atoms): 108 s on one H100.", "dielectric-dependent r²SCAN hybrid single point of the host alone in the dipole's cell, with a search for lower electronic states, in our DFT code (672 atoms): 110 s on one H100.", "r²SCAN relaxation of the host alone in the perfect supercell, with a search for lower electronic states, in our DFT code (672 atoms): 620 s on 32 vCPUs (AMD EPYC).", "r²SCAN relaxation of the defect in the perfect supercell, with a search for lower electronic states, in our DFT code, 7 runs (671 atoms): 40 to 117 s each on one H100.", "HSE06 single point of the defect in the perfect supercell, with a search for lower electronic states, in our DFT code, 2 runs (671 atoms): 83 to 84 s each on one H100.", "HSE06 single point of the host alone in the perfect supercell, with a search for lower electronic states, in our DFT code (672 atoms): 86 s on one H200.", "dielectric-dependent r²SCAN hybrid single point of the defect in the perfect supercell, with a search for lower electronic states, in our DFT code (671 atoms): 110 s on one H100.", "dielectric-dependent r²SCAN hybrid single point of the host alone in the perfect supercell, with a search for lower electronic states, in our DFT code (672 atoms): 106 s on one H200."]}